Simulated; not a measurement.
{"formula": "BePo", "space_group": "P6_3mc", "property": "refractive index and optical absorption", "method": {"name": "r²SCAN+rVV10 by independent particles, moved to HSE06's gap, without excitons, local fields, phonons or spin–orbit coupling", "program": "dft", "known_error": "In our tests on 54 crystals with direct gaps over 1.2 eV, it missed the refractive index measured below the gap by 3% on average, while Abbe numbers were about a quarter too high, and absorption near the edge was often only half the measured."}, "notes": ["If p, d or f levels of Po form a band edge, spin–orbit coupling mixes them, which can brighten a weak or forbidden transition, though not one that parity forbids, and can shrink the spread between polarisations.", "The onsets share the error of HSE06's gap. We have no test against measurement on compounds of Po or At, and in our tests on 56 of Tl, Pb or Bi, HSE06 without spin–orbit coupling missed the measured gap by 0.5 eV on average, and was usually too wide.", "The remaining notes are on the crystal's structure and ground state.", "Nearly all the compounds of Po from which the hull is built are copies of like elements' compounds, so a missing competing phase is likelier than usual.", "Without spin–orbit coupling, the gap in r²SCAN+rVV10 of a compound of Pb, Bi or Po can be far wider than the real one, as it is in PbTe and Bi₂Te₃.", "With spin–orbit coupling a gap in r²SCAN+rVV10 is usually too narrow, so it needn't be nearer the real one than the gap without."], "caution": "Some of these results are doubtful; see the notes after them.", "structure": {"cell": {"a": 4.119, "c": 6.797}, "sites": [["Be", "2b", "1/3", "2/3", 0], ["Po", "2b", "1/3", "2/3", 0.3735]], "relaxed_in": "r²SCAN+rVV10", "starting_structure": "a guess, made by putting other elements into another crystal's structure, with its cell estimated from like compounds, by learned potentials and a fit to DFT's volumes"}, "values": {"refractive_index_at_long_wavelengths": 2.84, "electronic_permittivity": 8.07, "refractive_index_at_589_nm": 3.09, "refractive_index_at_589_nm_by_polarisation": {"across c": 3.08, "along c": 3.12}, "birefringence_at_long_wavelengths": 0.034, "birefringence_at_589_nm": 0.048, "abbe_number": null, "onset_of_direct_absorption_at_1_per_μm_eV": 2.63, "onset_above_band_gap_eV": 0.26, "onset_of_direct_absorption_at_10_per_μm_eV": 3.56, "direct_absorption_at_589_nm_per_μm": 0, "efficiency_of_an_ideal_solar_cell_0.5_μm_thick_by_direct_absorption_percent": 9.2}, "ground_state": {"method": "r²SCAN+rVV10", "program": "dft", "energy_above_hull_meV_per_atom": 6, "magnetic_order": "none"}, "notes_on_the_results": {"notes": ["Every transition is moved up by 0.30 eV, which makes the least direct gap 2.47 eV, as in HSE06. The band gap in HSE06 is 2.38 eV, and without phonons nothing is absorbed between the two.", "The transition across r²SCAN+rVV10's least direct gap, at Γ, is forbidden or nearly so: its Kane energy 2|p|²/m is under 0.01 eV. The first transition at that point whose mean Kane energy is 1 eV or more lies 0.05 eV higher.", "Some polarisation reaches 1 per μm at 2.57 eV, and at 2.74 eV all of them do, a spread of 0.16 eV. By axis, it is first reached at 2.57 eV across c and 2.74 eV along c.", "Up to 9 eV, the mean ε₂, smoothed by 0.1 eV, has a peak of 24 at 4.8 eV.", "The mean index rises by 0.2547 from 656 to 486 nm, for an Abbe number of 8.2, which doesn't count, since the crystal absorbs at or near those wavelengths.", "Sunlight (AM1.5G) offers 7.8 mA/cm² above the band gap of 2.38 eV, of which a film 500 nm thick on a mirror, with no reflection at its front, absorbs 4.9 by direct transitions. With only the radiative loss of a perfect absorber with that gap, a film's efficiency would be 9.2%.", "Spin–orbit coupling, which is left out, narrows the least direct gap by 0.86 eV, and may move the onsets by as much. The absorption at 589 nm could then be much stronger. A solar cell's efficiency could be far from this one.", "The remaining notes are on the crystal's structure and ground state.", "The crystal lies 6 meV per atom above another structure of this formula, one built by analogy with a form of BeTe, in space group F-43m."]}, "run_times": {"this_property": ["HSE06 single point with band energies (4 atoms, 144 k-points, bands at 1 k-point): 14 s on 16 vCPUs (Intel Xeon).", "r²SCAN+rVV10 single point with independent-particle optics, 2 runs (4 atoms, 196 k-points): 13 s (1 k-point for the optics, 8 empty bands) and 1.7 min (19 empty bands, k·p interpolation between the k-points) on 4 vCPUs (Intel Xeon).", "Together these used 11 vCPU-minutes."]}}